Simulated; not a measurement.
{"material": "amorphous Sc₀.₆Zr₀.₄O₁.₇ on GaN", "family": "amorphous insulators on GaN and silicon carbide", "design": {"channel": "GaN", "host": "Sc", "guest": "Zr", "share": 0.4, "nitrogen": 0}, "what": "one periodic stack of amorphous Sc₀.₆Zr₀.₄O₁.₇ and GaN(0001), with two interfaces", "formula": "Ga120Sc24Zr16H18N120O77", "method": "Quenched from the melt with the learned potential PET-MAD, and partly relaxed in r²SCAN with the channel's inner planes held. The barriers use this stack's line-up, HSE06 edges for the channel, and dielectric-dependent PBE0 edges for the vibrating glass. The channel is two mirrored halves, whose backs are capped with hydrogen and face each other across a gap.", "check_against_measurements": {"summary": "Barriers for holes were compared with 18 photoemission values from three groups, mostly of simple oxides on GaN. A change of insulator within one group's values was 0.63 eV off, against 1.03 eV for predicting no change, but among the metal oxides alone it was hardly better than predicting no change. Barriers for electrons failed the same check (1.6 eV off, no better than no change), and oxynitrides, the interface's own dipole and the other properties are unchecked.", "properties": {"barrier for holes": {"bar": "missed, with an error in a change of 0.63 eV, where 0.5 was allowed and predicting no change gives 1.03", "least_change_taken_as_resolved": "0.65 eV"}}, "failed": {"barrier for electrons": "an error in a change of 1.63 eV, against a bar of 0.50 and 1.60 for predicting no change"}}, "known_limit": "Against 12 measured cases on GaN and SiC, ten of this method's conduction edges were within about 0.8 eV, as often high as low. MgO's was about 3 eV too low, and that of an oxide of Al and Ti 1.5 eV too high. So a change in the barrier for electrons between insulators was no better than predicting none.", "caveats": ["By our own rule, a cell is partly crystallised if its cations' strongest Bragg peak is over half a perfect crystal's. Glassy ones have 0.15 to 0.4 of it, and some lie between.", "The hybrid's gaps of these glasses can miss those of real films by about 2 eV either way. Silica's is 9.9 eV against a measured 8.9 (Afanas'ev and Stesmans, 2000), and MgO's barriers on GaN are 2.3 eV for holes and 0.1 for electrons, against a measured 1.2 and 2.8 (Supardan and colleagues, 2019)."], "quench_ps": 13.8, "partly_crystallised": false, "strongest_bragg_peak_of_the_cations": 0.476, "barriers_ev": {"electrons": 1.08, "holes": 1.402}, "r2scan_gap_at_one_k_point_ev": 2.425, "largest_force_left_ev_angstrom": 0.115, "structure_from_learned_potential": {"lattice_angstrom": [[9.567, 5.524, 0.0], [-9.567, 5.524, 0.0], [0.0, 0.0, 44.359]], "sites_fractional": [["Ga", 0.002, 0.5001, 0.635], ["Ga", 0.1678, 0.8341, 0.6325], ["Ga", 0.0059, 0.004, 0.6303], ["Ga", 0.1703, 0.3355, 0.6346], ["Ga", 0.3338, 0.6667, 0.6322], ["Ga", 0.3364, 0.1678, 0.6312], ["Ga", 0.4995, 0.4994, 0.6318], ["Ga", 0.6707, 0.8348, 0.631], ["Ga", 0.4991, 0.9999, 0.6317], ["Ga", 0.6684, 0.3366, 0.6335], ["Ga", 0.8389, 0.6704, 0.6326], ["Ga", 0.8359, 0.1666, 0.6339], ["N", 0.1659, 0.6661, 0.6189], ["N", 0.3326, 0.9991, 0.6173], ["N", 0.1717, 0.1725, 0.6176], ["N", 0.3345, 0.501, 0.618], ["N", 0.5015, 0.8332, 0.6178], ["N", 0.5038, 0.3348, 0.6176], ["N", 0.6694, 0.6663, 0.6184], ["N", 0.8358, 0.003, 0.6174], ["N", 0.6689, 0.1686, 0.6195], ["N", 0.8373, 0.5018, 0.6189], ["N", 0.0027, 0.8346, 0.6176], ["N", 0.0023, 0.3338, 0.6196], ["Ga", 0.1661, 0.6662, 0.5745], ["Ga", 0.3329, 0.9996, 0.5737], ["Ga", 0.1677, 0.1684, 0.5739], ["Ga", 0.3331, 0.4997, 0.5741], ["Ga", 0.4999, 0.833, 0.5739], ["Ga", 0.5009, 0.3335, 0.5739], ["Ga", 0.6671, 0.6663, 0.5741], ["Ga", 0.8335, 0.001, 0.5737], ["Ga", 0.6674, 0.1672, 0.5746], ["Ga", 0.8343, 0.5001, 0.5746], ["Ga", 0.0003, 0.8332, 0.5737], ["Ga", 0.0006, 0.3335, 0.575], ["N", 0.0, 0.5, 0.5595], ["N", 0.1667, 0.8333, 0.5595], ["N", 0.0, 0.0, 0.5595], ["N", 0.1667, 0.3333, 0.5595], ["N", 0.3333, 0.6667, 0.5595], ["N", 0.3333, 0.1667, 0.5595], ["N", 0.5, 0.5, 0.5595], ["N", 0.6667, 0.8333, 0.5595], ["N", 0.5, 0.0, 0.5595], ["N", 0.6667, 0.3333, 0.5595], ["N", 0.8333, 0.6667, 0.5595], ["N", 0.8333, 0.1667, 0.5595], ["Ga", 0.0, 0.5, 0.5154], ["Ga", 0.1667, 0.8333, 0.5154], ["Ga", 0.0, 0.0, 0.5154], ["Ga", 0.1667, 0.3333, 0.5154], ["Ga", 0.3333, 0.6667, 0.5154], ["Ga", 0.3333, 0.1667, 0.5154], ["Ga", 0.5, 0.5, 0.5154], ["Ga", 0.6667, 0.8333, 0.5154], ["Ga", 0.5, 0.0, 0.5154], ["Ga", 0.6667, 0.3333, 0.5154], ["Ga", 0.8333, 0.6667, 0.5154], ["Ga", 0.8333, 0.1667, 0.5154], ["N", 0.1667, 0.6667, 0.501], ["N", 0.3333, 1.0, 0.501], ["N", 0.1667, 0.1667, 0.501], ["N", 0.3333, 0.5, 0.501], ["N", 0.5, 0.8333, 0.501], ["N", 0.5, 0.3333, 0.501], ["N", 0.6667, 0.6667, 0.501], ["N", 0.8333, 1.0, 0.501], ["N", 0.6667, 0.1667, 0.501], ["N", 0.8333, 0.5, 0.501], ["N", 0.0, 0.8333, 0.501], ["N", 1.0, 0.3333, 0.501], ["Ga", 0.1667, 0.6667, 0.4569], ["Ga", 0.3333, 1.0, 0.4569], ["Ga", 0.1667, 0.1667, 0.4569], ["Ga", 0.3333, 0.5, 0.4569], ["Ga", 0.5, 0.8333, 0.4569], ["Ga", 0.5, 0.3333, 0.4569], ["Ga", 0.6667, 0.6667, 0.4569], ["Ga", 0.8333, 1.0, 0.4569], ["Ga", 0.6667, 0.1667, 0.4569], ["Ga", 0.8333, 0.5, 0.4569], ["Ga", 0.0, 0.8333, 0.4569], ["Ga", 1.0, 0.3333, 0.4569], ["N", 0.0, 0.5, 0.4424], ["N", 0.1667, 0.8333, 0.4424], ["N", 0.0, 0.0, 0.4424], ["N", 0.1667, 0.3333, 0.4424], ["N", 0.3333, 0.6667, 0.4424], ["N", 0.3333, 0.1667, 0.4424], ["N", 0.5, 0.5, 0.4424], ["N", 0.6667, 0.8333, 0.4424], ["N", 0.5, 0.0, 0.4424], ["N", 0.6667, 0.3333, 0.4424], ["N", 0.8333, 0.6667, 0.4424], ["N", 0.8333, 0.1667, 0.4424], ["Ga", 0.0, 0.5, 0.3983], ["Ga", 0.1667, 0.8333, 0.3983], ["Ga", 0.0, 0.0, 0.3983], ["Ga", 0.1667, 0.3333, 0.3983], ["Ga", 0.3333, 0.6667, 0.3983], ["Ga", 0.3333, 0.1667, 0.3983], ["Ga", 0.5, 0.5, 0.3983], ["Ga", 0.6667, 0.8333, 0.3983], ["Ga", 0.5, 0.0, 0.3983], ["Ga", 0.6667, 0.3333, 0.3983], ["Ga", 0.8333, 0.6667, 0.3983], ["Ga", 0.8333, 0.1667, 0.3983], ["N", 0.1667, 0.6667, 0.3839], ["N", 0.3333, 1.0, 0.3839], ["N", 0.1667, 0.1667, 0.3839], ["N", 0.3333, 0.5, 0.3839], ["N", 0.5, 0.8333, 0.3839], ["N", 0.5, 0.3333, 0.3839], ["N", 0.6667, 0.6667, 0.3839], ["N", 0.8333, 1.0, 0.3839], ["N", 0.6667, 0.1667, 0.3839], ["N", 0.8333, 0.5, 0.3839], ["N", 0.0, 0.8333, 0.3839], ["N", 1.0, 0.3333, 0.3839], ["H", 0.3333, 1.0, 0.3609], ["H", 0.1667, 0.1667, 0.3609], ["H", 0.3333, 0.5, 0.3609], ["H", 0.5, 0.8333, 0.3609], ["H", 0.6667, 0.6667, 0.3609], ["H", 0.6667, 0.1667, 0.3609], ["H", 0.8333, 0.5, 0.3609], ["H", 0.0, 0.8333, 0.3609], ["H", 1.0, 0.3333, 0.3609], ["Ga", 0.9967, 0.4976, 0.0016], ["Ga", 0.162, 0.8299, 0.0005], ["Ga", 0.9959, 0.9951, 0.9996], ["Ga", 0.1643, 0.3307, 0.9997], ["Ga", 0.3303, 0.6658, 0.9992], ["Ga", 0.3305, 0.1668, 0.9999], ["Ga", 0.5011, 0.4991, 0.9997], ["Ga", 0.6683, 0.8364, 0.999], ["Ga", 0.4958, 0.9977, 0.9988], ["Ga", 0.6655, 0.3299, 0.0003], ["Ga", 0.8316, 0.6624, 0.0009], ["Ga", 0.8278, 0.1611, 0.0002], ["N", 0.1655, 0.6654, 0.0146], ["N", 0.3289, 0.9987, 0.0141], ["N", 0.1627, 0.1638, 0.014], ["N", 0.3323, 0.4988, 0.0134], ["N", 0.4978, 0.832, 0.0136], ["N", 0.4974, 0.3316, 0.0143], ["N", 0.6653, 0.6672, 0.0139], ["N", 0.8321, 0.9987, 0.0149], ["N", 0.6624, 0.1621, 0.0143], ["N", 0.8311, 0.4965, 0.0155], ["N", 0.9976, 0.8295, 0.0151], ["N", 0.9968, 0.3292, 0.0142], ["Ga", 0.167, 0.6669, 0.0586], ["Ga", 0.333, 1.0, 0.0582], ["Ga", 0.166, 0.166, 0.0582], ["Ga", 0.3333, 0.5, 0.058], ["Ga", 0.4999, 0.8334, 0.0579], ["Ga", 0.4997, 0.3331, 0.0583], ["Ga", 0.6665, 0.6671, 0.0582], ["Ga", 0.8332, 0.9997, 0.0585], ["Ga", 0.666, 0.1659, 0.0583], ["Ga", 0.8331, 0.4996, 0.0589], ["Ga", 0.9999, 0.833, 0.0586], ["Ga", 0.9996, 0.3324, 0.0584], ["N", 0.0, 0.5, 0.073], ["N", 0.1667, 0.8333, 0.073], ["N", 0.0, 0.0, 0.073], ["N", 0.1667, 0.3333, 0.073], ["N", 0.3333, 0.6667, 0.073], ["N", 0.3333, 0.1667, 0.073], ["N", 0.5, 0.5, 0.073], ["N", 0.6667, 0.8333, 0.073], ["N", 0.5, 0.0, 0.073], ["N", 0.6667, 0.3333, 0.073], ["N", 0.8333, 0.6667, 0.073], ["N", 0.8333, 0.1667, 0.073], ["Ga", 0.0, 0.5, 0.1171], ["Ga", 0.1667, 0.8333, 0.1171], ["Ga", 0.0, 0.0, 0.1171], ["Ga", 0.1667, 0.3333, 0.1171], ["Ga", 0.3333, 0.6667, 0.1171], ["Ga", 0.3333, 0.1667, 0.1171], ["Ga", 0.5, 0.5, 0.1171], ["Ga", 0.6667, 0.8333, 0.1171], ["Ga", 0.5, 0.0, 0.1171], ["Ga", 0.6667, 0.3333, 0.1171], ["Ga", 0.8333, 0.6667, 0.1171], ["Ga", 0.8333, 0.1667, 0.1171], ["N", 0.1667, 0.6667, 0.1315], ["N", 0.3333, 1.0, 0.1315], ["N", 0.1667, 0.1667, 0.1315], ["N", 0.3333, 0.5, 0.1315], ["N", 0.5, 0.8333, 0.1315], ["N", 0.5, 0.3333, 0.1315], ["N", 0.6667, 0.6667, 0.1315], ["N", 0.8333, 1.0, 0.1315], ["N", 0.6667, 0.1667, 0.1315], ["N", 0.8333, 0.5, 0.1315], ["N", 0.0, 0.8333, 0.1315], ["N", 1.0, 0.3333, 0.1315], ["Ga", 0.1667, 0.6667, 0.1756], ["Ga", 0.3333, 1.0, 0.1756], ["Ga", 0.1667, 0.1667, 0.1756], ["Ga", 0.3333, 0.5, 0.1756], ["Ga", 0.5, 0.8333, 0.1756], ["Ga", 0.5, 0.3333, 0.1756], ["Ga", 0.6667, 0.6667, 0.1756], ["Ga", 0.8333, 1.0, 0.1756], ["Ga", 0.6667, 0.1667, 0.1756], ["Ga", 0.8333, 0.5, 0.1756], ["Ga", 0.0, 0.8333, 0.1756], ["Ga", 1.0, 0.3333, 0.1756], ["N", 0.0, 0.5, 0.1901], ["N", 0.1667, 0.8333, 0.1901], ["N", 0.0, 0.0, 0.1901], ["N", 0.1667, 0.3333, 0.1901], ["N", 0.3333, 0.6667, 0.1901], ["N", 0.3333, 0.1667, 0.1901], ["N", 0.5, 0.5, 0.1901], ["N", 0.6667, 0.8333, 0.1901], ["N", 0.5, 0.0, 0.1901], ["N", 0.6667, 0.3333, 0.1901], ["N", 0.8333, 0.6667, 0.1901], ["N", 0.8333, 0.1667, 0.1901], ["Ga", 0.0, 0.5, 0.2342], ["Ga", 0.1667, 0.8333, 0.2342], ["Ga", 0.0, 0.0, 0.2342], ["Ga", 0.1667, 0.3333, 0.2342], ["Ga", 0.3333, 0.6667, 0.2342], ["Ga", 0.3333, 0.1667, 0.2342], ["Ga", 0.5, 0.5, 0.2342], ["Ga", 0.6667, 0.8333, 0.2342], ["Ga", 0.5, 0.0, 0.2342], ["Ga", 0.6667, 0.3333, 0.2342], ["Ga", 0.8333, 0.6667, 0.2342], ["Ga", 0.8333, 0.1667, 0.2342], ["N", 0.1667, 0.6667, 0.2486], ["N", 0.3333, 1.0, 0.2486], ["N", 0.1667, 0.1667, 0.2486], ["N", 0.3333, 0.5, 0.2486], ["N", 0.5, 0.8333, 0.2486], ["N", 0.5, 0.3333, 0.2486], ["N", 0.6667, 0.6667, 0.2486], ["N", 0.8333, 1.0, 0.2486], ["N", 0.6667, 0.1667, 0.2486], ["N", 0.8333, 0.5, 0.2486], ["N", 0.0, 0.8333, 0.2486], ["N", 1.0, 0.3333, 0.2486], ["H", 0.3333, 1.0, 0.2716], ["H", 0.1667, 0.1667, 0.2716], ["H", 0.3333, 0.5, 0.2716], ["H", 0.5, 0.8333, 0.2716], ["H", 0.6667, 0.6667, 0.2716], ["H", 0.6667, 0.1667, 0.2716], ["H", 0.8333, 0.5, 0.2716], ["H", 0.0, 0.8333, 0.2716], ["H", 1.0, 0.3333, 0.2716], ["O", 0.2566, 0.4077, 0.7362], ["O", 0.8161, 0.6017, 0.8415], ["Sc", 0.7975, 0.7604, 0.7632], ["O", 0.4798, 0.3237, 0.8445], ["Zr", 0.9336, 0.8107, 0.93], ["O", 0.4007, 0.6815, 0.73], ["O", 0.0177, 0.1553, 0.8448], ["Sc", 0.3191, 0.334, 0.9311], ["O", 0.6896, 0.3606, 0.6757], ["O", 0.9877, 0.9113, 0.7892], ["Zr", 0.667, 0.4761, 0.9316], ["O", 0.7435, 0.904, 0.7788], ["O", 0.507, 0.5028, 0.9569], ["O", 0.9272, 0.8572, 0.7254], ["Zr", 0.5661, 0.2343, 0.8791], ["O", 0.3999, 0.1153, 0.785], ["O", 0.9946, 0.1191, 0.7344], ["O", 0.1223, 0.6346, 0.7322], ["O", 0.3861, 0.5231, 0.908], ["Sc", 0.0755, 0.3023, 0.7618], ["Sc", 0.5444, 0.2742, 0.7592], ["O", 0.9452, 0.1816, 0.9038], ["O", 0.5865, 0.1364, 0.8386], ["Zr", 0.1517, 0.6478, 0.9309], ["Sc", 0.9233, 0.5353, 0.873], ["O", 0.2559, 0.0039, 0.8362], ["Sc", 0.766, 0.7586, 0.8664], ["O", 0.6626, 0.8492, 0.9575], ["O", 0.2848, 0.1423, 0.7281], ["Sc", 0.4576, 0.5432, 0.7549], ["O", 0.0138, 0.6917, 0.9052], ["O", 0.8264, 0.6458, 0.9595], ["O", 0.4164, 0.8188, 0.8406], ["O", 0.5683, 0.6029, 0.8477], ["Sc", 0.9334, 0.5025, 0.7625], ["O", 0.8272, 0.1562, 0.9581], ["O", 0.325, 0.6671, 0.9567], ["Sc", 0.1881, 0.5091, 0.7023], ["O", 0.4883, 0.3409, 0.9057], ["O", 0.4578, 0.3781, 0.7867], ["Zr", 0.8646, 0.9954, 0.699], ["O", 0.5132, 0.387, 0.7278], ["O", 0.9182, 0.3737, 0.8489], ["O", 0.1009, 0.6822, 0.8463], ["Sc", 0.9941, 0.3203, 0.9384], ["O", 0.6473, 0.6545, 0.7306], ["Sc", 0.0418, 0.0663, 0.8826], ["O", 0.0138, 0.4966, 0.9602], ["O", 0.6843, 0.9558, 0.7224], ["Zr", 0.1047, 0.0253, 0.7502], ["O", 0.8383, 0.1667, 0.6774], ["Zr", 0.4054, 0.9762, 0.8155], ["Zr", 0.6281, 0.4966, 0.8177], ["Sc", 0.906, 0.0245, 0.8111], ["O", 0.1559, 0.8219, 0.9573], ["O", 0.8569, 0.1752, 0.7903], ["O", 0.1948, 0.3573, 0.6763], ["Zr", 0.7514, 0.0114, 0.9223], ["O", 0.7454, 0.6586, 0.9062], ["O", 0.3203, 0.1678, 0.9573], ["Sc", 0.5777, 0.7906, 0.8091], ["O", 0.7146, 0.3715, 0.7924], ["O", 0.225, 0.7928, 0.7951], ["O", 0.344, 0.1664, 0.6724], ["Sc", 0.0625, 0.3306, 0.8693], ["O", 0.1607, 0.8362, 0.6751], ["O", 0.4736, 0.9784, 0.6728], ["O", 0.7414, 0.8929, 0.8378], ["O", 0.2143, 0.2677, 0.8894], ["Sc", 0.4976, 0.6807, 0.9357], ["O", 0.9686, 0.956, 0.9597], ["Sc", 0.3303, 0.3082, 0.6996], ["O", 0.3964, 0.0563, 0.8918], ["Zr", 0.3186, 0.0048, 0.9358], ["O", 0.1649, 0.8796, 0.7348], ["O", 0.9022, 0.6521, 0.7798], ["O", 0.7433, 0.3985, 0.8955], ["O", 0.0718, 0.4767, 0.7901], ["O", 0.6493, 0.0916, 0.8977], ["Sc", 0.3202, 0.005, 0.6996], ["O", 0.8398, 0.5239, 0.7233], ["Sc", 0.3144, 0.2041, 0.8102], ["O", 0.8474, 0.674, 0.6751], ["Sc", 0.4828, 0.9095, 0.883], ["O", 0.2439, 0.4747, 0.8466], ["O", 0.0053, 0.4907, 0.6775], ["Sc", 0.0131, 0.7691, 0.8159], ["O", 0.1619, 0.3272, 0.9575], ["Zr", 0.5063, 0.837, 0.6965], ["O", 0.5788, 0.8248, 0.9025], ["O", 0.2915, 0.8094, 0.9039], ["Sc", 0.1666, 0.8669, 0.8748], ["Sc", 0.6908, 0.0471, 0.7598], ["O", 0.8587, 0.9188, 0.9019], ["O", 0.4669, 0.9986, 0.958], ["Sc", 0.3959, 0.4447, 0.8697], ["Zr", 0.8209, 0.3196, 0.7014], ["O", 0.3712, 0.6469, 0.7887], ["O", 0.4214, 0.9284, 0.7269], ["O", 0.3355, 0.6671, 0.674], ["O", 0.4993, 0.4812, 0.6736], ["Zr", 0.016, 0.7254, 0.7072], ["O", 0.6705, 0.3448, 0.9598], ["O", 0.0046, 0.0136, 0.671], ["O", 0.0677, 0.4746, 0.9027], ["O", 0.1507, 0.1826, 0.7848], ["Zr", 0.2184, 0.6095, 0.8202], ["Zr", 0.6679, 0.5311, 0.6994], ["O", 0.1307, 0.9692, 0.9084], ["O", 0.9733, 0.364, 0.7331], ["O", 0.5179, 0.9314, 0.7844], ["O", 0.6236, 0.6409, 0.7899], ["Zr", 0.3056, 0.7717, 0.7543], ["Sc", 0.7811, 0.2636, 0.8182], ["O", 0.678, 0.8492, 0.6727], ["O", 0.9868, 0.8687, 0.8554], ["O", 0.6793, 0.2193, 0.7376]]}, "structure_after_r2scan": {"lattice_angstrom": [[9.567, 5.524, 0.0], [-9.567, 5.524, 0.0], [0.0, 0.0, 44.359]], "sites_fractional": [["Ga", 0.0025, 0.5002, 0.6349], ["Ga", 0.1681, 0.8344, 0.6325], ["Ga", 0.0054, 0.0043, 0.6302], ["Ga", 0.1707, 0.3357, 0.6345], ["Ga", 0.3342, 0.6668, 0.6324], ["Ga", 0.3366, 0.1678, 0.6314], ["Ga", 0.4999, 0.4993, 0.6319], ["Ga", 0.6708, 0.835, 0.6311], ["Ga", 0.4994, 0.0, 0.6319], ["Ga", 0.6689, 0.3368, 0.6334], ["Ga", 0.839, 0.6706, 0.6326], ["Ga", 0.8363, 0.1669, 0.634], ["N", 0.1665, 0.6666, 0.6189], ["N", 0.3331, 0.9993, 0.6175], ["N", 0.1719, 0.1725, 0.6176], ["N", 0.3351, 0.5013, 0.618], ["N", 0.5018, 0.8335, 0.6178], ["N", 0.5041, 0.3347, 0.6176], ["N", 0.6696, 0.6666, 0.6185], ["N", 0.8357, 0.0033, 0.6174], ["N", 0.6693, 0.1688, 0.6195], ["N", 0.8378, 0.5022, 0.6189], ["N", 0.0031, 0.8352, 0.6176], ["N", 0.0026, 0.334, 0.6196], ["Ga", 0.1661, 0.6662, 0.5745], ["Ga", 0.333, 0.9997, 0.5738], ["Ga", 0.1678, 0.1685, 0.574], ["Ga", 0.3332, 0.4998, 0.5742], ["Ga", 0.4999, 0.8331, 0.574], ["Ga", 0.5009, 0.3335, 0.5739], ["Ga", 0.6671, 0.6664, 0.5742], ["Ga", 0.8335, 0.0011, 0.5738], ["Ga", 0.6674, 0.1673, 0.5747], ["Ga", 0.8343, 0.5002, 0.5747], ["Ga", 0.0004, 0.8332, 0.5738], ["Ga", 0.0007, 0.3335, 0.575], ["N", 0.0, 0.5, 0.5595], ["N", 0.1667, 0.8333, 0.5595], ["N", 0.0, 0.0, 0.5595], ["N", 0.1667, 0.3333, 0.5595], ["N", 0.3333, 0.6667, 0.5595], ["N", 0.3333, 0.1667, 0.5595], ["N", 0.5, 0.5, 0.5595], ["N", 0.6667, 0.8333, 0.5595], ["N", 0.5, 0.0, 0.5595], ["N", 0.6667, 0.3333, 0.5595], ["N", 0.8333, 0.6667, 0.5595], ["N", 0.8333, 0.1667, 0.5595], ["Ga", 0.0, 0.5, 0.5154], ["Ga", 0.1667, 0.8333, 0.5154], ["Ga", 0.0, 0.0, 0.5154], ["Ga", 0.1667, 0.3333, 0.5154], ["Ga", 0.3333, 0.6667, 0.5154], ["Ga", 0.3333, 0.1667, 0.5154], ["Ga", 0.5, 0.5, 0.5154], ["Ga", 0.6667, 0.8333, 0.5154], ["Ga", 0.5, 0.0, 0.5154], ["Ga", 0.6667, 0.3333, 0.5154], ["Ga", 0.8333, 0.6667, 0.5154], ["Ga", 0.8333, 0.1667, 0.5154], ["N", 0.1667, 0.6667, 0.501], ["N", 0.3333, 1.0, 0.501], ["N", 0.1667, 0.1667, 0.501], ["N", 0.3333, 0.5, 0.501], ["N", 0.5, 0.8333, 0.501], ["N", 0.5, 0.3333, 0.501], ["N", 0.6667, 0.6667, 0.501], ["N", 0.8333, 1.0, 0.501], ["N", 0.6667, 0.1667, 0.501], ["N", 0.8333, 0.5, 0.501], ["N", 0.0, 0.8333, 0.501], ["N", 1.0, 0.3333, 0.501], ["Ga", 0.1667, 0.6667, 0.4569], ["Ga", 0.3333, 1.0, 0.4569], ["Ga", 0.1667, 0.1667, 0.4569], ["Ga", 0.3333, 0.5, 0.4569], ["Ga", 0.5, 0.8333, 0.4569], ["Ga", 0.5, 0.3333, 0.4569], ["Ga", 0.6667, 0.6667, 0.4569], ["Ga", 0.8333, 1.0, 0.4569], ["Ga", 0.6667, 0.1667, 0.4569], ["Ga", 0.8333, 0.5, 0.4569], ["Ga", 0.0, 0.8333, 0.4569], ["Ga", 1.0, 0.3333, 0.4569], ["N", 0.0, 0.5, 0.4424], ["N", 0.1667, 0.8333, 0.4424], ["N", 0.0, 0.0, 0.4424], ["N", 0.1667, 0.3333, 0.4424], ["N", 0.3333, 0.6667, 0.4424], ["N", 0.3333, 0.1667, 0.4424], ["N", 0.5, 0.5, 0.4424], ["N", 0.6667, 0.8333, 0.4424], ["N", 0.5, 0.0, 0.4424], ["N", 0.6667, 0.3333, 0.4424], ["N", 0.8333, 0.6667, 0.4424], ["N", 0.8333, 0.1667, 0.4424], ["Ga", 0.0, 0.5, 0.3983], ["Ga", 0.1667, 0.8333, 0.3983], ["Ga", 0.0, 0.0, 0.3983], ["Ga", 0.1667, 0.3333, 0.3983], ["Ga", 0.3333, 0.6667, 0.3983], ["Ga", 0.3333, 0.1667, 0.3983], ["Ga", 0.5, 0.5, 0.3983], ["Ga", 0.6667, 0.8333, 0.3983], ["Ga", 0.5, 0.0, 0.3983], ["Ga", 0.6667, 0.3333, 0.3983], ["Ga", 0.8333, 0.6667, 0.3983], ["Ga", 0.8333, 0.1667, 0.3983], ["N", 0.1667, 0.6667, 0.3839], ["N", 0.3333, 1.0, 0.3839], ["N", 0.1667, 0.1667, 0.3839], ["N", 0.3333, 0.5, 0.3839], ["N", 0.5, 0.8333, 0.3839], ["N", 0.5, 0.3333, 0.3839], ["N", 0.6667, 0.6667, 0.3839], ["N", 0.8333, 1.0, 0.3839], ["N", 0.6667, 0.1667, 0.3839], ["N", 0.8333, 0.5, 0.3839], ["N", 0.0, 0.8333, 0.3839], ["N", 1.0, 0.3333, 0.3839], ["H", 0.3333, 1.0, 0.3609], ["H", 0.1667, 0.1667, 0.3609], ["H", 0.3333, 0.5, 0.3609], ["H", 0.5, 0.8333, 0.3609], ["H", 0.6667, 0.6667, 0.3609], ["H", 0.6667, 0.1667, 0.3609], ["H", 0.8333, 0.5, 0.3609], ["H", 0.0, 0.8333, 0.3609], ["H", 1.0, 0.3333, 0.3609], ["Ga", 0.9972, 0.4989, 0.0015], ["Ga", 0.162, 0.8307, 0.0005], ["Ga", 0.9958, 0.996, 0.9997], ["Ga", 0.1646, 0.3318, 0.9997], ["Ga", 0.3305, 0.6669, 0.9991], ["Ga", 0.3307, 0.1682, 0.9999], ["Ga", 0.5012, 0.5002, 0.9997], ["Ga", 0.6686, 0.8375, 0.9991], ["Ga", 0.496, 0.9986, 0.9987], ["Ga", 0.6657, 0.3313, 0.0001], ["Ga", 0.8317, 0.6634, 0.0009], ["Ga", 0.8281, 0.1623, 0.0002], ["N", 0.1659, 0.6666, 0.0146], ["N", 0.329, 0.9997, 0.0139], ["N", 0.1629, 0.1649, 0.014], ["N", 0.3326, 0.5, 0.0134], ["N", 0.498, 0.833, 0.0136], ["N", 0.498, 0.3329, 0.0143], ["N", 0.6657, 0.6683, 0.0139], ["N", 0.8323, 0.9999, 0.0149], ["N", 0.6626, 0.1633, 0.0141], ["N", 0.8315, 0.4976, 0.0154], ["N", 0.9976, 0.8304, 0.015], ["N", 0.9972, 0.3304, 0.0142], ["Ga", 0.1671, 0.6671, 0.0586], ["Ga", 0.333, 0.0001, 0.0581], ["Ga", 0.166, 0.1662, 0.0581], ["Ga", 0.3334, 0.5002, 0.0579], ["Ga", 0.4999, 0.8336, 0.0578], ["Ga", 0.4998, 0.3334, 0.0583], ["Ga", 0.6665, 0.6673, 0.0581], ["Ga", 0.8332, 0.9998, 0.0585], ["Ga", 0.666, 0.166, 0.0582], ["Ga", 0.833, 0.4997, 0.0589], ["Ga", 0.9998, 0.833, 0.0586], ["Ga", 0.9996, 0.3325, 0.0583], ["N", 0.0, 0.5, 0.073], ["N", 0.1667, 0.8333, 0.073], ["N", 0.0, 0.0, 0.073], ["N", 0.1667, 0.3333, 0.073], ["N", 0.3333, 0.6667, 0.073], ["N", 0.3333, 0.1667, 0.073], ["N", 0.5, 0.5, 0.073], ["N", 0.6667, 0.8333, 0.073], ["N", 0.5, 0.0, 0.073], ["N", 0.6667, 0.3333, 0.073], ["N", 0.8333, 0.6667, 0.073], ["N", 0.8333, 0.1667, 0.073], ["Ga", 0.0, 0.5, 0.1171], ["Ga", 0.1667, 0.8333, 0.1171], ["Ga", 0.0, 0.0, 0.1171], ["Ga", 0.1667, 0.3333, 0.1171], ["Ga", 0.3333, 0.6667, 0.1171], ["Ga", 0.3333, 0.1667, 0.1171], ["Ga", 0.5, 0.5, 0.1171], ["Ga", 0.6667, 0.8333, 0.1171], ["Ga", 0.5, 0.0, 0.1171], ["Ga", 0.6667, 0.3333, 0.1171], ["Ga", 0.8333, 0.6667, 0.1171], ["Ga", 0.8333, 0.1667, 0.1171], ["N", 0.1667, 0.6667, 0.1315], ["N", 0.3333, 1.0, 0.1315], ["N", 0.1667, 0.1667, 0.1315], ["N", 0.3333, 0.5, 0.1315], ["N", 0.5, 0.8333, 0.1315], ["N", 0.5, 0.3333, 0.1315], ["N", 0.6667, 0.6667, 0.1315], ["N", 0.8333, 1.0, 0.1315], ["N", 0.6667, 0.1667, 0.1315], ["N", 0.8333, 0.5, 0.1315], ["N", 0.0, 0.8333, 0.1315], ["N", 1.0, 0.3333, 0.1315], ["Ga", 0.1667, 0.6667, 0.1756], ["Ga", 0.3333, 1.0, 0.1756], ["Ga", 0.1667, 0.1667, 0.1756], ["Ga", 0.3333, 0.5, 0.1756], ["Ga", 0.5, 0.8333, 0.1756], ["Ga", 0.5, 0.3333, 0.1756], ["Ga", 0.6667, 0.6667, 0.1756], ["Ga", 0.8333, 1.0, 0.1756], ["Ga", 0.6667, 0.1667, 0.1756], ["Ga", 0.8333, 0.5, 0.1756], ["Ga", 0.0, 0.8333, 0.1756], ["Ga", 1.0, 0.3333, 0.1756], ["N", 0.0, 0.5, 0.1901], ["N", 0.1667, 0.8333, 0.1901], ["N", 0.0, 0.0, 0.1901], ["N", 0.1667, 0.3333, 0.1901], ["N", 0.3333, 0.6667, 0.1901], ["N", 0.3333, 0.1667, 0.1901], ["N", 0.5, 0.5, 0.1901], ["N", 0.6667, 0.8333, 0.1901], ["N", 0.5, 0.0, 0.1901], ["N", 0.6667, 0.3333, 0.1901], ["N", 0.8333, 0.6667, 0.1901], ["N", 0.8333, 0.1667, 0.1901], ["Ga", 0.0, 0.5, 0.2342], ["Ga", 0.1667, 0.8333, 0.2342], ["Ga", 0.0, 0.0, 0.2342], ["Ga", 0.1667, 0.3333, 0.2342], ["Ga", 0.3333, 0.6667, 0.2342], ["Ga", 0.3333, 0.1667, 0.2342], ["Ga", 0.5, 0.5, 0.2342], ["Ga", 0.6667, 0.8333, 0.2342], ["Ga", 0.5, 0.0, 0.2342], ["Ga", 0.6667, 0.3333, 0.2342], ["Ga", 0.8333, 0.6667, 0.2342], ["Ga", 0.8333, 0.1667, 0.2342], ["N", 0.1667, 0.6667, 0.2486], ["N", 0.3333, 1.0, 0.2486], ["N", 0.1667, 0.1667, 0.2486], ["N", 0.3333, 0.5, 0.2486], ["N", 0.5, 0.8333, 0.2486], ["N", 0.5, 0.3333, 0.2486], ["N", 0.6667, 0.6667, 0.2486], ["N", 0.8333, 1.0, 0.2486], ["N", 0.6667, 0.1667, 0.2486], ["N", 0.8333, 0.5, 0.2486], ["N", 0.0, 0.8333, 0.2486], ["N", 1.0, 0.3333, 0.2486], ["H", 0.3333, 1.0, 0.2716], ["H", 0.1667, 0.1667, 0.2716], ["H", 0.3333, 0.5, 0.2716], ["H", 0.5, 0.8333, 0.2716], ["H", 0.6667, 0.6667, 0.2716], ["H", 0.6667, 0.1667, 0.2716], ["H", 0.8333, 0.5, 0.2716], ["H", 0.0, 0.8333, 0.2716], ["H", 1.0, 0.3333, 0.2716], ["O", 0.2568, 0.4085, 0.7361], ["O", 0.8168, 0.6053, 0.841], ["Sc", 0.7987, 0.7623, 0.7632], ["O", 0.4791, 0.3259, 0.8447], ["Zr", 0.9327, 0.8133, 0.93], ["O", 0.4039, 0.682, 0.7302], ["O", 0.018, 0.1571, 0.8449], ["Sc", 0.3192, 0.337, 0.9311], ["O", 0.6892, 0.3602, 0.6755], ["O", 0.9861, 0.9108, 0.7892], ["Zr", 0.6676, 0.4792, 0.9317], ["O", 0.7442, 0.9062, 0.7786], ["O", 0.5065, 0.5046, 0.9569], ["O", 0.9277, 0.8583, 0.7253], ["Zr", 0.5646, 0.237, 0.8793], ["O", 0.3975, 0.1165, 0.7851], ["O", 0.9949, 0.119, 0.7347], ["O", 0.1243, 0.6361, 0.7323], ["O", 0.3859, 0.5266, 0.9081], ["Sc", 0.0771, 0.3032, 0.762], ["Sc", 0.5426, 0.2755, 0.7597], ["O", 0.9456, 0.1848, 0.9038], ["O", 0.5845, 0.1369, 0.8389], ["Zr", 0.1512, 0.6506, 0.9308], ["Sc", 0.9228, 0.5374, 0.8729], ["O", 0.2589, 0.0086, 0.8367], ["Sc", 0.7672, 0.7605, 0.8661], ["O", 0.664, 0.8508, 0.9576], ["O", 0.2862, 0.1441, 0.7283], ["Sc", 0.4606, 0.5432, 0.7547], ["O", 0.0127, 0.6939, 0.9051], ["O", 0.8266, 0.648, 0.9595], ["O", 0.4156, 0.8203, 0.8406], ["O", 0.5687, 0.606, 0.8475], ["Sc", 0.9405, 0.5064, 0.7618], ["O", 0.8285, 0.1589, 0.9582], ["O", 0.3245, 0.6691, 0.9566], ["Sc", 0.1868, 0.5085, 0.7023], ["O", 0.4877, 0.3449, 0.9057], ["O", 0.4556, 0.3796, 0.7869], ["Zr", 0.8645, 0.9942, 0.6994], ["O", 0.5135, 0.3902, 0.7281], ["O", 0.9169, 0.3757, 0.8488], ["O", 0.1005, 0.6843, 0.8463], ["Sc", 0.9938, 0.3235, 0.9384], ["O", 0.6493, 0.6567, 0.7304], ["Sc", 0.0421, 0.071, 0.8831], ["O", 0.0143, 0.4992, 0.9601], ["O", 0.685, 0.961, 0.7222], ["Zr", 0.1059, 0.0259, 0.7504], ["O", 0.8379, 0.1686, 0.6772], ["Zr", 0.4044, 0.977, 0.8154], ["Zr", 0.6262, 0.4965, 0.8177], ["Sc", 0.9078, 0.0279, 0.8109], ["O", 0.155, 0.8232, 0.9574], ["O", 0.857, 0.1779, 0.7906], ["O", 0.1955, 0.3578, 0.6761], ["Zr", 0.7513, 0.014, 0.9224], ["O", 0.7438, 0.6616, 0.9063], ["O", 0.321, 0.1703, 0.9574], ["Sc", 0.5794, 0.7927, 0.809], ["O", 0.7084, 0.3708, 0.7934], ["O", 0.226, 0.7955, 0.7951], ["O", 0.3419, 0.1659, 0.6725], ["Sc", 0.0606, 0.3327, 0.8692], ["O", 0.1601, 0.8365, 0.675], ["O", 0.4728, 0.978, 0.6729], ["O", 0.7431, 0.8946, 0.8374], ["O", 0.2144, 0.2717, 0.8895], ["Sc", 0.4981, 0.6838, 0.9358], ["O", 0.9697, 0.9586, 0.9597], ["Sc", 0.3304, 0.3088, 0.6997], ["O", 0.398, 0.0602, 0.8928], ["Zr", 0.3178, 0.0064, 0.9361], ["O", 0.1641, 0.8811, 0.7345], ["O", 0.9037, 0.6525, 0.7791], ["O", 0.742, 0.4028, 0.8952], ["O", 0.0763, 0.481, 0.7897], ["O", 0.6507, 0.0956, 0.8979], ["Sc", 0.3199, 0.0051, 0.6998], ["O", 0.8421, 0.5249, 0.7228], ["Sc", 0.3138, 0.205, 0.8109], ["O", 0.8473, 0.6748, 0.6749], ["Sc", 0.4831, 0.9138, 0.883], ["O", 0.2433, 0.4774, 0.8468], ["O", 0.0062, 0.4914, 0.6774], ["Sc", 0.01, 0.7674, 0.8159], ["O", 0.1619, 0.3302, 0.9574], ["Zr", 0.5064, 0.8375, 0.6969], ["O", 0.5781, 0.8293, 0.9028], ["O", 0.2897, 0.8119, 0.9035], ["Sc", 0.1655, 0.8695, 0.8746], ["Sc", 0.6937, 0.0508, 0.7599], ["O", 0.8583, 0.9213, 0.9017], ["O", 0.4667, 0.9994, 0.9579], ["Sc", 0.3958, 0.4495, 0.87], ["Zr", 0.8203, 0.3198, 0.7015], ["O", 0.3729, 0.6505, 0.7889], ["O", 0.4194, 0.9264, 0.727], ["O", 0.3349, 0.6677, 0.6742], ["O", 0.5011, 0.4817, 0.6736], ["Zr", 0.0161, 0.7268, 0.7071], ["O", 0.6696, 0.346, 0.9596], ["O", 0.0018, 0.0147, 0.6707], ["O", 0.0667, 0.4772, 0.9026], ["O", 0.1497, 0.1824, 0.7852], ["Zr", 0.2208, 0.6137, 0.8206], ["Zr", 0.6695, 0.5317, 0.6995], ["O", 0.1305, 0.9713, 0.9085], ["O", 0.9747, 0.3639, 0.7329], ["O", 0.5199, 0.9353, 0.7844], ["O", 0.6248, 0.6424, 0.7896], ["Zr", 0.3086, 0.7705, 0.7549], ["Sc", 0.7779, 0.2638, 0.8185], ["O", 0.6774, 0.8498, 0.6728], ["O", 0.9875, 0.8711, 0.8552], ["O", 0.6806, 0.2231, 0.738]]}, "definitions": "The barrier for holes is the channel's valence edge less the insulator's, and that for electrons is the insulator's conduction edge less the channel's. By our own rule, the glass's valence edge passes over one filled level for every 20 anions, which in oxides usually puts it 0.2 to 0.7 eV under the highest, and with nitrogen can put it further. Its conduction edge passes over up to as many empty levels that are spread over fewer than ten atoms.", "run_times": ["r²SCAN and HSE06 on the channel's crystal (4 atoms): 11 s on 16 vCPUs (Intel Xeon).", "melt, quench and vibrations of the glass with PET-MAD, 6 runs (108 atoms): 1,836 to 2,384 s each on 4 vCPUs (AMD EPYC).", "r²SCAN relaxation of the glass in the DFT code, 6 runs (108 atoms): 117 to 609 s each on 16 vCPUs (AMD EPYC, Intel Xeon).", "levels of the glass in the DFT code, once with HSE06 and twice with dielectric-dependent PBE0, 6 runs (108 atoms): 247 to 283 s each on 16 vCPUs (AMD EPYC).", "melt and quench of the insulator on the channel with PET-MAD, 10 runs (285 atoms): 759 to 3,774 s each on 16 vCPUs (AMD EPYC, Intel Xeon).", "r²SCAN relaxation of the stack in the DFT code, 10 runs (375 atoms): 328 to 643 s each on 16 vCPUs (AMD EPYC, Intel Xeon)."]}